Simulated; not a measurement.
{"formula": "Ba3YFe2O9", "space_group": "P3m1", "property": "effective masses", "method": {"name": "r²SCAN+U without spin–orbit coupling or phonons, as the bare bands' conductivity masses, averaged over each edge's carriers at 300 K", "program": "The DFT code and BoltzTraP2 26.3.1"}, "notes": ["A carrier's mass is the harmonic mean over directions.", "The distance to the next band is the least at one k-point, among the states within 0.1 eV of the edge.", "A density-of-states mass is that of one band with both spins which would hold as many carriers.", "The moments are held in their order, which a real crystal may have lost at 300 K. Another order, even of nearly the same energy, can halve or double a heavy mass.", "Values are capped at 50 mₑ. A heavier mass is only rough, and the interpolation's noise can make it far too light.", "These masses can depend strongly on the U, and with the same U two codes differed by a quarter in one of our tests. Real carriers in such a crystal may hop as small polarons, which are left out.", "Coordinates of k are in the reciprocal axes of the conventional cell.", "The remaining notes are on the crystal's structure and ground state.", "In our tests on oxides, the gap in r²SCAN with a U missed measured ones by 0.5 eV on average, and was about as often too wide as too narrow.", "r²SCAN+U can choose the wrong magnetic order, or give one to a crystal that really has none."], "caution": "Some of these results are doubtful; see the notes after them.", "structure": {"cell": {"a": 5.823, "c": 14.363}, "sites": [["Ba", "1a", 0, 0, 0], ["Ba", "1a", 0, 0, 0.4993], ["Ba", "1b", "1/3", "2/3", 0.1521], ["Ba", "1b", "1/3", "2/3", 0.8541], ["Ba", "1c", "2/3", "1/3", 0.3392], ["Ba", "1c", "2/3", "1/3", 0.6631], ["Y", "1a", 0, 0, 0.2484], ["Y", "1a", 0, 0, 0.7503], ["Fe", "1b", "1/3", "2/3", 0.4088], ["Fe", "1b", "1/3", "2/3", 0.5896], ["Fe", "1c", "2/3", "1/3", 0.0915], ["Fe", "1c", "2/3", "1/3", 0.9061], ["O", "3d", 0.1799, 0.8201, 0.3427], ["O", "3d", 0.1803, 0.8197, 0.6552], ["O", "3d", 0.4757, 0.5243, 0.4979], ["O", "3d", 0.52, 0.48, 0.0117], ["O", "3d", 0.8195, 0.1805, 0.1662], ["O", "3d", 0.8279, 0.1721, 0.8368]], "relaxed_in": "r²SCAN+U (U = 2.5 eV on Fe)", "starting_structure": "a guess, made by putting other elements into another crystal's structure, and relaxing or resizing it with learned potentials"}, "values": {"electron_mass_mₑ": 8.0, "electron_masses_by_direction_mₑ": {"in the ab plane": 5.4, "along c": "over 50"}, "electron_density_of_states_mass_mₑ": 6.5, "effective_density_of_conduction_states_at_300_K_per_cm3": 4.1e+20, "conduction_bottom_at": "L", "distance_to_the_next_conduction_band_of_its_spin_eV": 0.13, "distance_to_the_conduction_bottom_of_the_other_spin_eV": 0.48, "hole_mass_mₑ": 8.3, "hole_masses_by_direction_mₑ": {"in the ab plane": 5.7, "along c": "over 50"}, "hole_density_of_states_mass_mₑ": 9.2, "effective_density_of_valence_states_at_300_K_per_cm3": 7e+20, "valence_top_at": "near k = (0.17, 0.17, 0)", "distance_to_the_next_valence_band_of_its_spin_eV": 0.0, "distance_to_the_valence_top_of_the_other_spin_eV": 0.54}, "ground_state": {"method": "r²SCAN+U", "program": "dft", "energy_above_hull_meV_per_atom": 8, "magnetic_order": "ferrimagnetic", "kind_of_order_is_decided_in_this_method": false}, "notes_on_the_results": {"notes": ["Electrons, whose edge lies at L: 5.42 mₑ in the ab plane and 120 along c, with a harmonic mean of 7.95. Their density-of-states mass, that of one band with both spins which would hold as many carriers as all their valleys do, is 6.46 mₑ. At the edge's own wavevector, the next band of its spin lies 0.32 eV higher. Among the states within 0.1 eV of the edge, that vertical distance falls to about 0.13 eV. The other spin's edge lies about 0.48 eV higher.", "Holes, whose edge lies at a point near k = (0.17, 0.17, 0): 5.66 mₑ in the ab plane and 150 along c, with a harmonic mean of 8.33. Their density-of-states mass, that of one band with both spins which would hold as many carriers as all their valleys do, is 9.18 mₑ. At the edge's own wavevector, the next band of its spin lies 0.11 eV lower. Among the states within 0.1 eV of the edge, that vertical distance falls to zero. The other spin's edge lies about 0.54 eV lower.", "The gap of these bands, 0.50 eV, is well under HSE06's, 1.33, but HSE06 can overstate the gaps of such compounds, so either may be the nearer.", "The real crystal may be a metal, without these band edges.", "The remaining notes are on the crystal's structure and ground state.", "The crystal's relaxation began in space group P6_3/mmc with 30 atoms in the primitive cell, and didn't keep that symmetry.", "Another structure of this formula, one built by analogy with a form of Ba₃YRu₂O₉, in space group Cmc2_1, lies 6 meV per atom below the crystal.", "The magnetic order is undecided, since the states that were compared may fill their orbitals differently.", "Against the structure on which the magnetic orders were first compared, the lowest one's relaxation shifts atoms by up to 0.15 Å."], "on_the_method": {"known_error": "We have no test on magnets or on bands as narrow as its electrons' and holes', whose masses depend strongly on the functional and the U, and whose real carriers often hop as small polarons."}}, "run_times": {"this_property": ["r²SCAN+U single point with band energies, 6 runs (30 atoms, 144 k-points, spin-polarised): from 32 s (bands at 1 k-point) to 5.5 min (bands at 320 k-points) on 16 vCPUs (AMD EPYC), summing to 15 min.", "BoltzTraP2, band interpolation and Boltzmann transport (30 atoms, 7 bands, 202 irreducible k-points): 4 s on 4 vCPUs (Intel Xeon).", "Together these used 4.0 vCPU-hours."]}}